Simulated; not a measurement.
{"material": "amorphous SiO₂/largely crystalline HfO₂ with an oxide layer of 75% Ga and 25% Tl", "family": "dipole layers between amorphous silica and largely crystalline hafnia", "design": {"dopant": "Tl", "codopant": "Ga", "share": 75}, "added_cations_1e14_per_cm2": {"Ga": 5.44, "Tl": 1.81}, "method": "Learned potentials made this structure. NEP89 quenched the two films, and PET-MAD relaxed them, and then, with every mass set to 25 u, melted the middle of the stack at 5000 K, held it at 3200 K for 4.5 ps, cooled it to 1400 K in 9 ps and then to 100 K, and relaxed it. r²SCAN at 500 eV (PAW, Γ point, dipole correction) then relaxed it for up to 12 steps, towards 0.12 eV/Å. Atoms tagged 0 stayed where the potentials put them, and those tagged 2 moved as one body. The undoped stacks' and crystalline oxides' values were calculated beforehand in the DFT code, with the same PAW files. A threshold shift is the vacuum step of a blank, which is the same stack with a layer of HfO₂, less this stack's.", "check_against_measurements": "This method missed its check: for six elements, differences between mean shifts were 0.32 V off, where 0.25 was allowed and predicting no change gives 0.44. That supports a large change's direction, and not its size. The other quantities are unchecked. No measured shift was compared for Ga. No measured shift was compared for Tl.", "limits": "There is no silicon channel, gate metal or fixed charge, and the layer was put at the interface by hand. The potentials have no explicit long-range electrostatics. PET-MAD's energies favour large dipoles more than r²SCAN's do, so it probably exaggerates differences between layers. The slab's free faces can set its gap. The melt's height is fixed by an assumed volume for each oxide, which the added thickness mostly repeats.", "note": "This is one small glass. Its step scatters from glass to glass by 0.6 to 1.2 V, depending on the layer, so only the mean of many is a prediction. A state's shares are as the DFT code divides it among the atoms, and another division would give other shares.", "zero_of_the_shifts": "The blank only adds HfO₂ to HfO₂, which should shift nothing, yet its vacuum step lies 0.26 ± 0.05 V from that of the stack with no layer, for an unknown cause. So the zero of these shifts is unsure by about that much, and those from the blank were mostly more negative than the measured ones.", "threshold_shift_of_all_cells_V": {"mean": -0.435, "standard_error": 0.077, "cells": 125, "mean_from_the_stack_with_no_layer": -0.174}, "r2SCAN": {"vacuum_step_hafnia_less_silica_eV": -1.074, "slab_gap_eV": 3.831, "highest_filled_state_shares": {"Si": 0.0, "O": 0.66, "Hf": 0.04, "Ga": 0.01, "Tl": 0.29}, "lowest_empty_state_shares": {"Si": 0.01, "O": 0.48, "Hf": 0.3, "Ga": 0.12, "Tl": 0.1}, "threshold_shift_V": -0.901, "largest_force_left_eV_per_angstrom": 0.294, "dopants": {"Ga": {"effective_coordination_number": 4.29, "oxygen_bond_angstrom": 1.89, "share_of_its_oxygens_on_Si": 0.25, "share_of_its_oxygens_on_Hf": 0.79}, "Tl": {"effective_coordination_number": 5.65, "oxygen_bond_angstrom": 2.842, "share_of_its_oxygens_on_Si": 0.58, "share_of_its_oxygens_on_Hf": 0.42}}, "Si_O_Si_bridges": 43, "oxygens_on_one_Si": 10, "O_O_bonds": 0}, "structure_from_the_learned_potentials": {"cell_angstrom": [10.5, 10.5, 29.0], "elements": "Si Si O O O Si O Si Si O O Si O O Si O O O O O O Si O O Si Si Si Si O O O Si O O O O Si O Si O O O O O Si O O O Si O O Si O Si O O Si O O O Si O Si O O O O O Si O Si O O O O Hf O Hf O Hf O O Hf O Hf Hf O O Hf O O O Hf O Hf O Hf O O O Hf O Hf O Hf Hf O Hf O O O O O O O O O O O O Hf O O O O Hf Hf O O Hf O O O Hf Hf Hf O Hf O O Hf O O O Ga O O O Ga O O O O Tl Ga O O O Tl Ga Ga Ga", "tags": "011011000100011110110110101111011001110111111100100100111010000011000100212111112222122221121212211111221112212111212121221212121222212221112211111111111111111111", "positions_angstrom": [[5.265, 9.789, 6.354], [7.509, 5.806, 9.371], [9.569, 5.37, 13.207], [4.364, 3.748, 6.759], [0.797, 5.46, 11.12], [8.039, 5.087, 13.527], [2.082, 4.79, 7.409], [4.171, 7.804, 8.367], [0.012, 1.104, 7.081], [3.49, 9.821, 12.074], [4.382, 6.175, 8.087], [0.307, 8.926, 6.089], [2.952, 1.602, 7.564], [9.85, 3.32, 11.203], [9.623, 8.413, 11.496], [5.65, 3.719, 16.288], [5.135, 3.526, 13.571], [5.263, 8.869, 7.731], [6.59, 6.866, 10.206], [10.126, 9.923, 11.578], [6.665, 4.502, 8.88], [3.876, 8.314, 11.566], [1.802, 2.931, 9.296], [0.81, 10.486, 6.192], [10.302, 0.63, 12.63], [8.231, 9.89, 6.326], [1.564, 7.676, 13.448], [6.779, 7.283, 11.78], [7.727, 3.6, 12.897], [1.341, 1.108, 12.266], [0.596, 0.721, 8.579], [4.519, 3.561, 15.092], [8.6, 5.391, 10.493], [3.448, 6.298, 5.718], [4.139, 8.991, 5.428], [6.939, 6.061, 12.783], [2.791, 0.729, 11.657], [7.309, 2.519, 10.531], [2.056, 1.378, 8.897], [2.8, 7.431, 12.393], [9.532, 8.073, 9.905], [7.798, 5.155, 15.088], [8.069, 8.268, 12.008], [5.235, 9.775, 16.039], [10.086, 4.74, 10.427], [3.903, 1.817, 12.066], [1.498, 8.148, 5.298], [10.365, 4.466, 8.886], [8.41, 2.769, 11.717], [6.758, 9.815, 5.668], [2.825, 8.132, 7.509], [6.07, 3.295, 9.797], [8.307, 6.558, 8.179], [2.994, 7.885, 5.901], [3.904, 8.081, 9.955], [2.766, 0.554, 10.046], [4.192, 3.435, 12.241], [8.932, 0.849, 6.718], [0.197, 7.736, 12.539], [9.318, 9.075, 5.4], [3.603, 5.219, 6.979], [0.397, 2.699, 6.97], [4.455, 2.186, 7.365], [5.073, 0.924, 6.528], [5.063, 3.86, 10.926], [2.829, 4.208, 12.401], [5.297, 2.321, 8.764], [10.45, 8.149, 7.508], [1.056, 3.74, 8.079], [5.405, 8.109, 12.116], [9.045, 8.014, 8.337], [8.076, 9.159, 7.759], [2.077, 5.724, 23.642], [1.508, 6.294, 14.385], [9.072, 5.724, 23.639], [8.836, 3.325, 18.309], [5.246, 7.063, 19.165], [3.731, 5.83, 19.496], [7.624, 7.628, 18.595], [0.58, 2.509, 15.918], [9.066, 2.914, 23.698], [2.071, 0.473, 23.648], [0.323, 1.765, 23.276], [0.327, 0.512, 21.692], [7.211, 0.73, 19.572], [9.079, 9.603, 22.179], [9.077, 0.475, 23.65], [0.323, 3.238, 21.89], [3.824, 7.014, 23.274], [3.812, 2.103, 15.238], [7.465, 4.916, 17.938], [5.574, 8.164, 23.701], [7.086, 5.993, 19.566], [5.57, 0.473, 23.635], [1.879, 8.378, 18.622], [7.332, 0.506, 21.692], [2.075, 4.351, 22.171], [9.17, 4.869, 19.868], [10.496, 7.331, 18.721], [3.588, 9.459, 18.008], [0.992, 4.783, 13.02], [5.617, 9.778, 19.926], [9.07, 4.349, 22.172], [7.31, 5.76, 21.692], [9.144, 8.86, 18.138], [3.883, 0.478, 19.585], [4.24, 1.488, 17.792], [5.567, 4.353, 22.175], [2.077, 2.916, 23.699], [8.991, 1.879, 19.747], [2.074, 8.166, 23.7], [1.775, 8.906, 14.456], [2.266, 1.817, 19.642], [7.387, 10.046, 17.872], [7.329, 8.484, 21.889], [0.355, 2.497, 18.247], [5.57, 5.722, 23.653], [9.06, 9.866, 20.018], [3.812, 0.504, 21.687], [9.691, 8.866, 16.242], [5.575, 9.595, 22.171], [5.567, 2.914, 23.699], [10.161, 0.453, 14.224], [3.825, 8.48, 21.882], [5.888, 7.05, 16.52], [3.819, 1.764, 23.268], [3.668, 0.409, 16.277], [3.821, 3.228, 21.874], [5.444, 1.832, 19.942], [7.324, 7.013, 23.276], [0.327, 8.484, 21.879], [0.329, 5.761, 21.687], [7.317, 3.234, 21.88], [0.37, 0.866, 19.619], [0.327, 7.017, 23.27], [2.076, 9.602, 22.173], [3.829, 5.757, 21.69], [5.781, 8.588, 17.696], [2.097, 9.842, 20.117], [1.77, 4.654, 19.899], [7.32, 1.767, 23.27], [9.079, 8.164, 23.702], [2.266, 7.149, 20.081], [5.581, 4.654, 20.031], [2.374, 5.648, 16.108], [1.567, 0.66, 16.122], [8.877, 1.37, 12.333], [1.492, 4.13, 16.784], [5.317, 3.017, 18.419], [3.677, 4.915, 15.153], [3.78, 4.103, 18.342], [2.68, 6.708, 17.569], [0.704, 3.202, 14.143], [6.084, 0.197, 12.948], [0.359, 5.928, 19.835], [9.194, 2.816, 16.39], [7.081, 2.321, 18.158], [0.474, 9.933, 18.236], [7.386, 1.376, 15.63], [6.568, 5.394, 16.335], [0.454, 9.794, 15.385], [2.052, 3.358, 18.565]]}, "structure_after_r2SCAN": {"cell_angstrom": [10.5, 10.5, 29.0], "elements": "Si Si O O O Si O Si Si O O Si O O Si O O O O O O Si O O Si Si Si Si O O O Si O O O O Si O Si O O O O O Si O O O Si O O Si O Si O O Si O O O Si O Si O O O O O Si O Si O O O O Hf O Hf O Hf O O Hf O Hf Hf O O Hf O O O Hf O Hf O Hf O O O Hf O Hf O Hf Hf O Hf O O O O O O O O O O O O Hf O O O O Hf Hf O O Hf O O O Hf Hf Hf O Hf O O Hf O O O Ga O O O Ga O O O O Tl Ga O O O Tl Ga Ga Ga", "tags": "011011000100011110110110101111011001110111111100100100111010000011000100212111112222122221121212211111221112212111212121221212121222212221112211111111111111111111", "positions_angstrom": [[5.265, 9.789, 6.354], [7.509, 5.802, 9.366], [9.535, 5.248, 13.277], [4.364, 3.748, 6.759], [0.75, 5.49, 11.188], [7.992, 4.947, 13.512], [2.082, 4.79, 7.409], [4.171, 7.804, 8.367], [0.012, 1.104, 7.081], [3.472, 9.728, 12.067], [4.382, 6.175, 8.087], [0.307, 8.926, 6.089], [2.952, 1.602, 7.564], [9.907, 3.335, 11.202], [9.638, 8.332, 11.503], [5.169, 3.178, 16.109], [4.95, 3.302, 13.509], [5.263, 8.869, 7.731], [6.596, 6.85, 10.214], [10.164, 9.838, 11.483], [6.665, 4.502, 8.88], [3.869, 8.217, 11.594], [1.806, 2.926, 9.301], [0.81, 10.486, 6.192], [10.317, 0.526, 12.56], [8.231, 9.89, 6.326], [1.54, 7.447, 13.493], [6.786, 7.226, 11.802], [7.678, 3.512, 12.772], [1.369, 0.99, 12.24], [0.596, 0.721, 8.579], [4.167, 2.838, 14.866], [8.586, 5.356, 10.487], [3.448, 6.298, 5.718], [4.139, 8.991, 5.428], [6.941, 5.988, 12.782], [2.793, 0.611, 11.58], [7.388, 2.475, 10.414], [2.056, 1.378, 8.897], [2.809, 7.343, 12.455], [9.529, 7.995, 9.906], [7.623, 4.882, 15.05], [8.077, 8.216, 12.013], [4.862, 9.046, 15.822], [10.091, 4.77, 10.42], [3.928, 1.717, 11.809], [1.498, 8.148, 5.298], [10.365, 4.466, 8.886], [8.458, 2.721, 11.638], [6.758, 9.815, 5.668], [2.825, 8.132, 7.509], [6.112, 3.278, 9.772], [8.307, 6.558, 8.179], [2.994, 7.885, 5.901], [3.897, 8.032, 9.968], [2.724, 0.428, 9.975], [4.135, 3.321, 12.096], [8.932, 0.849, 6.718], [0.177, 7.694, 12.615], [9.318, 9.075, 5.4], [3.603, 5.219, 6.979], [0.397, 2.699, 6.97], [4.455, 2.186, 7.365], [5.073, 0.924, 6.528], [5.138, 3.839, 10.926], [2.727, 4.018, 12.168], [5.297, 2.321, 8.764], [10.45, 8.149, 7.508], [1.056, 3.74, 8.079], [5.401, 8.033, 12.133], [9.045, 8.014, 8.337], [8.076, 9.159, 7.759], [1.595, 5.065, 23.345], [1.492, 5.985, 14.29], [8.59, 5.065, 23.342], [8.337, 2.644, 18.01], [4.794, 6.412, 19.004], [3.269, 5.15, 19.222], [7.164, 6.944, 18.268], [0.074, 2.037, 15.651], [8.584, 2.256, 23.401], [1.589, -0.186, 23.351], [-0.158, 1.106, 22.979], [-0.154, -0.147, 21.396], [6.706, 0.092, 19.285], [8.597, 8.944, 21.882], [8.595, -0.184, 23.353], [-0.159, 2.579, 21.593], [3.343, 6.355, 22.977], [3.84, 1.248, 14.77], [7.01, 4.244, 17.697], [5.092, 7.505, 23.404], [6.607, 5.328, 19.299], [5.088, -0.186, 23.338], [1.447, 7.714, 18.361], [6.85, -0.152, 21.395], [1.593, 3.692, 21.874], [8.708, 4.211, 19.6], [10.05, 6.655, 18.352], [3.136, 8.789, 17.725], [0.914, 4.459, 12.965], [5.14, 9.124, 19.631], [8.588, 3.69, 21.876], [6.828, 5.101, 21.395], [8.684, 8.191, 17.828], [3.396, -0.161, 19.256], [3.788, 0.802, 17.429], [5.086, 3.694, 21.878], [1.595, 2.257, 23.402], [8.504, 1.171, 19.451], [1.593, 7.507, 23.403], [1.692, 8.595, 14.665], [1.778, 1.137, 19.335], [6.926, 9.376, 17.608], [6.847, 7.825, 21.592], [-0.154, 1.838, 17.991], [5.088, 5.063, 23.356], [8.652, 9.154, 19.686], [3.33, -0.154, 21.39], [9.129, 8.55, 15.887], [5.093, 8.936, 21.874], [5.085, 2.255, 23.402], [10.075, 0.186, 14.116], [3.344, 7.821, 21.584], [5.29, 6.318, 16.331], [3.338, 1.105, 22.971], [3.279, -0.315, 15.885], [3.34, 2.569, 21.577], [4.937, 1.179, 19.625], [6.842, 6.354, 22.979], [-0.154, 7.825, 21.582], [-0.153, 5.102, 21.39], [6.835, 2.575, 21.583], [-0.11, 0.177, 19.307], [-0.155, 6.358, 22.973], [1.594, 8.943, 21.876], [3.347, 5.098, 21.393], [5.287, 7.888, 17.489], [1.611, 9.171, 19.818], [1.308, 3.982, 19.652], [6.838, 1.108, 22.973], [8.598, 7.505, 23.405], [1.744, 6.458, 19.816], [5.101, 3.98, 19.727], [2.03, 4.957, 15.996], [1.239, 0.343, 16.038], [8.931, 1.3, 12.193], [0.83, 3.684, 16.676], [4.827, 2.344, 18.058], [2.853, 3.766, 14.932], [3.262, 3.421, 18.054], [2.386, 6.066, 17.371], [0.318, 2.838, 13.909], [6.268, 0.261, 12.275], [-0.091, 5.275, 19.532], [8.683, 2.175, 16.095], [6.595, 1.634, 17.859], [0.057, 9.25, 17.87], [7.051, 0.075, 15.427], [6.189, 4.781, 16.093], [0.125, 9.433, 15.386], [1.527, 2.699, 18.307]]}, "run_times": ["melt and quench of 2 cells with the learned potential PET-MAD, 64 runs (162 atoms): 3,101 to 7,456 s each on 4 vCPUs (AMD EPYC, Intel Xeon).", "r²SCAN relaxation, 126 runs (162 atoms): 112 to 1,014 s each on 16 vCPUs (AMD EPYC, Intel Xeon).", "HSE06 single point, 4 runs (162 atoms): 435 to 557 s each on 16 vCPUs (AMD EPYC)."]}